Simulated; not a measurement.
{"material": "amorphous SiO₂/largely crystalline HfO₂ with an oxide layer of 75% Sm and 25% Rb", "family": "dipole layers between amorphous silica and largely crystalline hafnia", "design": {"dopant": "Rb", "codopant": "Sm", "share": 75}, "added_cations_1e14_per_cm2": {"Rb": 1.81, "Sm": 5.44}, "method": "Learned potentials made this structure. NEP89 quenched the two films, and PET-MAD relaxed them, and then, with every mass set to 25 u, melted the middle of the stack at 5000 K, held it at 3200 K for 4.5 ps, cooled it to 1400 K in 9 ps and then to 100 K, and relaxed it. r²SCAN in our DFT code at 500 eV (PAW, Γ point, dipole correction) then relaxed it for up to 12 steps, towards 0.12 eV/Å. Atoms tagged 0 stayed where the potentials put them, and those tagged 2 moved as one body. The undoped stacks' and crystalline oxides' values were calculated beforehand in our DFT code, with the same PAW files. A threshold shift is the vacuum step of a blank, which is the same stack with a layer of HfO₂, less this stack's. The learned potential is poor for open 4f shells, so it melted Y in place of Sm, and only the DFT relaxation tells the two apart. There Sm is trivalent, with its 4f electrons held in the core, so their levels are left out of the gap.", "check_against_measurements": "This method missed its check: for six elements, differences between mean shifts were 0.32 V off, where 0.25 was allowed and predicting no change gives 0.44. That supports a large change's direction, and not its size. The other quantities are unchecked. No measured shift was compared for Rb. No measured shift was compared for Sm.", "limits": "There is no silicon channel, gate metal or fixed charge, and the layer was put at the interface by hand. The potentials have no explicit long-range electrostatics. PET-MAD's energies favour large dipoles more than r²SCAN's do, so it probably exaggerates differences between layers. The slab's free faces can set its gap. The melt's height is fixed by an assumed volume for each oxide, which the added thickness mostly repeats.", "note": "This is one small glass. Its step scatters from glass to glass by 0.6 to 1.2 V, depending on the layer, so only the mean of many is a prediction. A state's shares are as our DFT code divides it among the atoms, and another division would give other shares.", "caution": "Some of these results are doubtful; see the notes after them.", "zero_of_the_shifts": "The blank only adds HfO₂ to HfO₂, which should shift nothing, yet its vacuum step lies 0.26 ± 0.05 V from that of the stack with no layer, for an unknown cause. So the zero of these shifts is unsure by about that much, and those from the blank were mostly more negative than the measured ones.", "threshold_shift_of_all_cells_V": {"mean": -0.799, "standard_error": 0.088, "cells": 126, "mean_from_the_stack_with_no_layer": -0.53}, "r2SCAN": {"vacuum_step_hafnia_less_silica_eV": -0.374, "slab_gap_eV": 4.356, "highest_filled_state_shares": {"O": 0.95, "Si": 0.0, "Hf": 0.05, "Rb": 0.0, "Sm": 0.0}, "lowest_empty_state_shares": {"O": 0.62, "Si": 0.25, "Hf": 0.02, "Rb": 0.05, "Sm": 0.06}, "threshold_shift_V": -1.053, "largest_force_left_eV_per_angstrom": 0.598, "dopants": {"Rb": {"effective_coordination_number": 7.03, "oxygen_bond_angstrom": 2.874, "share_of_its_oxygens_on_Si": 0.81, "share_of_its_oxygens_on_Hf": 0.25}, "Sm": {"effective_coordination_number": 5.52, "oxygen_bond_angstrom": 2.325, "share_of_its_oxygens_on_Si": 0.46, "share_of_its_oxygens_on_Hf": 0.61}}, "Si_O_Si_bridges": 40, "oxygens_on_one_Si": 16, "O_O_bonds": 0}, "structure_from_the_learned_potentials": {"cell_angstrom": [10.5, 10.5, 29.0], "elements": "O Si Si Si O O O Si O O O Si Si O Si O Si Si Si O Si O O Si O O O Si Si O O O O O Si O O Si O O Si O O O O Si O O Si O O O O Si O Si O O O Si Si O O Si O O O O O O O O O O O O O O O Hf O O O Hf O O O Hf O O Hf O Hf O O O O Hf O O O Hf O O Hf O O Hf Hf Hf O O O Hf O Hf O O O O O Hf Hf Hf Hf O O O Hf Hf O O Hf O O O Hf Hf Hf O Hf O O O O Rb Sm Sm O O O O Sm Sm Sm O Rb O Sm O O O", "tags": "001111000001101110010001101001100011101001111100110101001111100011011110122121111112121212212111211222211221211221212212121221111222122211212221111111111111111111", "positions_angstrom": [[3.377, 3.662, 5.733], [4.443, 4.417, 6.717], [7.08, 6.292, 8.954], [10.492, 2.196, 13.904], [8.414, 4.695, 11.508], [6.194, 3.98, 12.391], [4.053, 10.207, 8.181], [3.452, 9.07, 7.178], [10.32, 10.194, 5.546], [0.429, 7.787, 6.83], [9.6, 4.135, 7.044], [3.048, 5.176, 14.758], [4.829, 0.283, 9.452], [0.727, 4.237, 5.089], [6.764, 0.251, 15.504], [4.704, 9.804, 10.701], [2.533, 7.966, 13.528], [1.226, 7.245, 8.178], [0.24, 4.218, 8.163], [3.674, 4.312, 13.52], [5.361, 7.169, 6.661], [0.87, 9.965, 8.001], [9.397, 2.346, 5.056], [0.595, 7.597, 11.192], [0.655, 1.203, 9.945], [4.699, 8.564, 6.274], [7.38, 2.565, 10.332], [9.644, 3.925, 5.457], [10.428, 0.563, 8.676], [3.255, 6.718, 14.239], [8.938, 0.316, 9.358], [4.219, 6.012, 6.594], [7.773, 5.666, 7.688], [6.551, 6.678, 5.669], [1.295, 2.003, 11.22], [2.092, 0.99, 12.149], [9.893, 4.151, 9.53], [0.819, 9.331, 6.501], [6.876, 9.903, 14.096], [2.749, 7.837, 8.016], [1.814, 3.294, 5.936], [8.458, 6.651, 9.794], [8.004, 10.318, 16.471], [3.622, 7.256, 18.033], [4.169, 1.746, 9.644], [4.624, 3.505, 12.492], [6.019, 4.172, 6.324], [0.948, 5.666, 8.274], [7.608, 0.917, 10.097], [6.398, 0.504, 9.1], [9.992, 1.498, 7.423], [9.975, 8.48, 11.856], [1.41, 1.772, 5.525], [3.599, 3.233, 9.678], [2.364, 9.515, 6.05], [7.235, 5.285, 6.179], [4.606, 1.949, 12.803], [2.061, 3.172, 10.276], [0.831, 7.88, 9.615], [9.378, 5.409, 10.441], [7.029, 4.005, 11.014], [4.112, 3.984, 8.241], [5.928, 7.349, 8.189], [10.37, 1.303, 5.841], [6.411, 5.138, 9.907], [0.201, 2.715, 12.324], [1.483, 3.366, 7.533], [7.462, 0.229, 11.569], [2.017, 7.587, 12.007], [0.138, 6.023, 11.209], [4.255, 4.011, 10.944], [8.346, 4.826, 5.062], [5.189, 7.184, 20.201], [3.41, 5.506, 22.127], [10.409, 0.254, 22.124], [8.597, 9.341, 19.877], [6.909, 8.033, 21.937], [0.126, 7.149, 18.153], [6.411, 9.348, 18.543], [3.179, 8.081, 19.844], [0.603, 4.238, 18.743], [1.604, 1.736, 20.279], [7.765, 6.774, 18.227], [10.41, 4.032, 23.513], [1.58, 9.472, 19.929], [8.658, 2.738, 23.884], [8.717, 4.106, 19.863], [1.66, 1.368, 22.407], [5.721, 7.184, 16.567], [5.159, 7.99, 23.892], [3.41, 4.03, 23.509], [8.653, 1.484, 20.205], [5.161, 1.367, 22.407], [6.508, 4.514, 17.512], [1.628, 6.927, 20.332], [5.082, 1.696, 20.184], [3.408, 2.779, 21.923], [7.581, 6.447, 16.218], [9.163, 4.84, 16.848], [1.664, 5.178, 23.944], [3.41, 0.252, 22.121], [8.66, 6.624, 22.424], [1.659, 2.738, 23.877], [2.631, 2.108, 17.932], [7.672, 3.355, 16.075], [8.66, 10.434, 23.941], [10.41, 5.508, 22.131], [7.113, 7.925, 19.786], [10.409, 9.287, 23.519], [1.688, 0.301, 18.267], [7.621, 2.119, 17.826], [5.16, 2.736, 23.879], [10.402, 2.783, 21.926], [9.477, 5.559, 18.705], [5.16, 5.177, 23.942], [10.427, 8.342, 19.817], [10.401, 8.034, 21.938], [8.657, 7.991, 23.899], [1.768, 10.092, 16.425], [6.908, 2.781, 21.924], [5.264, 10.332, 16.021], [8.659, 1.371, 22.409], [8.58, 0.346, 18.367], [5.162, 6.619, 22.42], [6.911, 4.03, 23.512], [1.227, 8.499, 14.325], [3.582, 9.792, 18.615], [9.47, 2.977, 14.91], [4.912, 8.951, 17.362], [3.41, 9.286, 23.516], [6.912, 5.506, 22.129], [1.661, 10.433, 23.938], [10.266, 2.733, 19.833], [5.159, 10.433, 23.938], [1.657, 7.991, 23.891], [8.662, 5.179, 23.945], [4.765, 5.554, 17.659], [3.444, 2.642, 19.718], [6.91, 9.285, 23.518], [10.363, 1.647, 18.078], [1.66, 6.62, 22.421], [6.911, 0.253, 22.124], [3.408, 8.031, 21.935], [8.882, 6.817, 20.357], [6.773, 1.834, 15.166], [4.139, 6.955, 10.467], [2.023, 0.212, 14.234], [5.258, 10.48, 12.637], [10.193, 0.584, 13.845], [7.226, 4.962, 14.993], [1.522, 4.978, 15.217], [8.859, 7.682, 15.351], [6.764, 3.13, 19.539], [0.188, 8.403, 16.329], [0.836, 3.439, 16.621], [3.902, 4.841, 16.1], [9.783, 5.538, 13.759], [3.577, 9.215, 13.485], [8.782, 9.716, 13.051], [10.298, 9.687, 18.105], [4.429, 4.277, 19.22], [1.378, 2.236, 14.785]]}, "structure_after_r2SCAN": {"cell_angstrom": [10.5, 10.5, 29.0], "elements": "O Si Si Si O O O Si O O O Si Si O Si O Si Si Si O Si O O Si O O O Si Si O O O O O Si O O Si O O Si O O O O Si O O Si O O O O Si O Si O O O Si Si O O Si O O O O O O O O O O O O O O O Hf O O O Hf O O O Hf O O Hf O Hf O O O O Hf O O O Hf O O Hf O O Hf Hf Hf O O O Hf O Hf O O O O O Hf Hf Hf Hf O O O Hf Hf O O Hf O O O Hf Hf Hf O Hf O O O O Rb Sm Sm O O O O Sm Sm Sm O Rb O Sm O O O", "tags": "001111000001101110010001101001100011101001111100110101001111100011011110122121111112121212212111211222211221211221212212121221111222122211212221111111111111111111", "positions_angstrom": [[3.377, 3.662, 5.733], [4.443, 4.417, 6.717], [7.091, 6.314, 8.945], [10.558, 2.702, 13.903], [8.437, 4.739, 11.492], [6.248, 3.65, 12.161], [4.053, 10.207, 8.181], [3.452, 9.07, 7.178], [10.32, 10.194, 5.546], [0.429, 7.787, 6.83], [9.6, 4.135, 7.044], [3.15, 5.811, 14.459], [4.912, 0.336, 9.374], [0.727, 4.237, 5.089], [6.896, 1.13, 15.341], [4.925, 9.893, 10.646], [2.598, 8.562, 13.386], [1.226, 7.245, 8.178], [0.24, 4.218, 8.163], [4.12, 4.961, 13.442], [5.361, 7.169, 6.661], [0.87, 9.965, 8.001], [9.397, 2.346, 5.056], [0.596, 7.746, 11.14], [0.512, 1.289, 9.959], [4.699, 8.564, 6.274], [7.561, 2.643, 10.036], [9.644, 3.925, 5.457], [10.428, 0.563, 8.676], [3.444, 7.347, 14.039], [8.932, 0.197, 9.217], [4.219, 6.012, 6.594], [7.773, 5.666, 7.688], [6.551, 6.678, 5.669], [1.224, 2.142, 11.159], [2.026, 1.136, 12.065], [9.923, 4.199, 9.546], [0.819, 9.331, 6.501], [7.142, 10.762, 13.979], [2.749, 7.837, 8.016], [1.814, 3.294, 5.936], [8.468, 6.685, 9.78], [8.11, 11.266, 16.396], [3.711, 8.179, 17.831], [4.294, 1.811, 9.755], [4.625, 3.759, 12.466], [6.019, 4.172, 6.324], [0.948, 5.666, 8.274], [7.666, 0.98, 9.874], [6.434, 0.622, 8.875], [9.992, 1.498, 7.423], [9.911, 8.58, 11.747], [1.41, 1.772, 5.525], [3.627, 3.283, 9.681], [2.364, 9.515, 6.05], [7.235, 5.285, 6.179], [4.223, 2.312, 13.038], [2.053, 3.189, 10.146], [0.801, 7.947, 9.558], [9.425, 5.474, 10.447], [7.144, 3.977, 10.864], [4.112, 3.984, 8.241], [5.928, 7.349, 8.189], [10.37, 1.303, 5.841], [6.425, 5.147, 9.884], [0.163, 2.899, 12.232], [1.483, 3.366, 7.533], [7.543, 0.424, 11.382], [1.995, 7.957, 11.951], [0.191, 6.142, 11.175], [4.14, 4.184, 10.943], [8.346, 4.826, 5.062], [5.298, 8.242, 20.057], [3.534, 6.676, 21.907], [10.533, 1.425, 21.904], [8.62, 10.439, 19.51], [7.033, 9.203, 21.717], [0.147, 8.343, 17.896], [6.326, 10.096, 18.16], [3.324, 9.09, 19.647], [0.795, 5.395, 18.504], [1.74, 2.849, 20.052], [7.8, 7.726, 17.958], [10.534, 5.202, 23.293], [1.749, 10.535, 19.803], [8.782, 3.908, 23.664], [8.897, 5.266, 19.605], [1.783, 2.538, 22.187], [5.692, 8.045, 16.185], [5.282, 9.16, 23.672], [3.534, 5.2, 23.29], [8.822, 2.642, 19.992], [5.285, 2.537, 22.187], [6.517, 5.524, 17.128], [1.709, 8.016, 20.099], [5.186, 2.825, 19.978], [3.532, 3.949, 21.703], [7.597, 7.344, 15.94], [9.219, 5.873, 16.577], [1.787, 6.348, 23.724], [3.533, 1.422, 21.901], [8.783, 7.794, 22.204], [1.783, 3.908, 23.657], [2.845, 3.107, 17.738], [7.795, 4.264, 15.802], [8.784, 11.605, 23.721], [10.534, 6.678, 21.911], [7.197, 8.95, 19.51], [10.532, 10.457, 23.299], [1.945, 1.287, 18.165], [7.73, 3.199, 17.597], [5.283, 3.907, 23.659], [10.526, 3.953, 21.706], [9.627, 6.687, 18.392], [5.284, 6.347, 23.722], [10.531, 9.472, 19.608], [10.524, 9.204, 21.718], [8.781, 9.162, 23.679], [2.092, 10.908, 16.377], [7.032, 3.951, 21.704], [5.32, 11.176, 15.649], [8.783, 2.541, 22.189], [8.807, 1.553, 18.195], [5.286, 7.789, 22.2], [7.035, 5.2, 23.292], [1.376, 9.195, 14.223], [3.754, 10.758, 18.453], [9.563, 3.671, 14.753], [4.843, 9.817, 17.016], [3.534, 10.456, 23.296], [7.035, 6.676, 21.909], [1.785, 11.603, 23.718], [10.433, 3.917, 19.607], [5.282, 11.603, 23.718], [1.781, 9.161, 23.671], [8.785, 6.349, 23.725], [4.776, 6.477, 17.3], [3.57, 3.784, 19.541], [7.034, 10.455, 23.298], [10.483, 2.846, 17.848], [1.784, 7.79, 22.201], [7.034, 1.423, 21.904], [3.531, 9.201, 21.715], [9.019, 7.951, 20.094], [6.854, 2.711, 15.015], [4.299, 7.155, 10.726], [2.527, 0.988, 14.212], [5.445, 10.98, 12.508], [10.276, 1.1, 14.148], [7.296, 5.847, 14.683], [1.576, 5.572, 14.521], [8.828, 8.627, 14.986], [6.867, 4.335, 19.304], [0.101, 9.69, 16.06], [1.178, 4.375, 16.416], [3.602, 5.534, 16.027], [9.755, 6.297, 13.649], [3.743, 9.704, 13.27], [9.035, 10.123, 12.976], [10.529, 10.905, 17.99], [4.56, 5.397, 19.002], [1.499, 2.914, 14.617]]}, "notes_on_the_results": {"known_limit": "Where our DFT code holds a lanthanide's 4f shell in the core, it uses pslibrary's PAW files with an added f projector. That projector was set by agreement with VASP, so a repeat in VASP isn't wholly independent. "}, "run_times": ["melt and quench of 2 cells with the learned potential PET-MAD, 64 runs (162 atoms): 2,104 to 6,999 s each on 4 vCPUs (AMD EPYC, Intel Xeon).", "r²SCAN relaxation in our DFT code, 127 runs (162 atoms): 196 to 1,359 s each on 16 vCPUs (AMD EPYC, Intel Xeon).", "HSE06 single point in our DFT code, 4 runs (162 atoms): 490 to 1,117 s each on 16 vCPUs (AMD EPYC, Intel Xeon)."]}